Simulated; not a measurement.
{"formula": "Ho", "space_group": "P6_3/mmc", "property": "the elastic constants, and the bulk, shear and Young's moduli", "method": {"name": "small strains, starting from the crystal as relaxed in revPBE", "program": "our DFT code", "run_in": "revPBE", "as_run": ["Our DFT code strained the relaxed crystal, in revPBE."], "in_general": "The cell is strained slightly along each independent direction, its atoms are relaxed, and the elastic constants are read from the stresses, in the ground state's own method and magnetic order. The moduli are Hill's means for a dense polycrystal at 0 K. They say how a perfect crystal gives at first, and nothing of when it yields or breaks. Our DFT code, VASP or ABINIT gives the forces and stresses, and our own scripts fit the constants to them. Outside our DFT code they also relax the atoms, and they correct VASP's stress for its cutoff.", "caveats": ["Our PAW files hold the 4f electrons of Ho in the core, as those of a trivalent ion, so its 4f moments and levels are left out unless a method treats that shell by name."]}, "notes": ["Our DFT code strained the relaxed crystal, in revPBE."], "values": {"bulk_modulus_in_GPa": 41, "shear_modulus_in_GPa": 28, "Young's_modulus_in_GPa": 68}, "structure": {"cell": {"a": 3.641, "c": 5.65}, "sites": [["Ho", "2c", "1/3", "2/3", 0.25]], "relaxed_in": "revPBE", "starting_structure": "a measured one from the Crystallography Open Database"}, "notes_on_the_results": {"notes": ["Elastic constants in GPa (atoms relaxed under strains of about 2%, x along a and y in the plane of a and b): C₁₁ = 78.4, C₁₂ = 23.4, C₁₃ = 20.6, C₃₃ = 82.7, C₄₄ = 26.8.", "A polycrystal, by Hill's mean: bulk modulus 41.0 GPa, shear modulus 27.9 GPa, Young's modulus 68.1 GPa, Poisson's ratio 0.22."]}, "run_times": {"this_calculation": ["Our DFT code, revPBE relaxation in a fixed cell for the elastic constants, 2 runs (2 atoms, 7,260 k-points, 1 step): 6 s each on 4 vCPUs (Intel Xeon).", "Our DFT code, revPBE relaxation in a fixed cell for the elastic constants, 2 runs (2 atoms, 7,260 k-points, 3 steps): 16 to 19 s each on 16 vCPUs.", "Together these used 10 vCPU-minutes."]}}